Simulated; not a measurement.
{"material": "amorphous HfO₂ on 4H-SiC", "family": "amorphous insulators on GaN and silicon carbide", "design": {"channel": "4H-SiC", "host": "Hf", "guest": null, "share": 0.3, "nitrogen": 0}, "what": "one cell of amorphous HfO₂", "formula": "Hf33O66", "method": "Quenched from the melt with the learned potential PET-MAD, which also gave the vibrations, and relaxed with its cell in r²SCAN (our DFT code). The gap with vibrations is from one snapshot, so its difference from the gap at rest is noisy. A gap is at Γ. It passes over one filled level for every 20 anions, and up to as many empty ones that are spread over fewer than ten atoms. The optical permittivity is from r²SCAN in VASP.", "check_against_measurements": {"summary": "Barriers for holes were compared with 18 photoemission values from three groups, mostly of simple oxides on GaN. A change of insulator within one group's values was 0.63 eV off, against 1.03 eV for predicting no change, but among the metal oxides alone it was hardly better than predicting no change. Barriers for electrons failed the same check (1.6 eV off, no better than no change), and oxynitrides, the interface's own dipole and the other properties are unchecked.", "properties": {"barrier for holes": {"bar": "missed, with an error in a change of 0.63 eV, where 0.5 was allowed and predicting no change gives 1.03", "least_change_taken_as_resolved": "0.65 eV"}}, "failed": {"barrier for electrons": "an error in a change of 1.63 eV, against a bar of 0.50 and 1.60 for predicting no change"}}, "caveats": ["The hybrid's gaps of these glasses can miss those of real films by about 2 eV either way. Silica's is 9.9 eV against a measured 8.9 (Afanas'ev and Stesmans, 2000), and MgO's barriers on GaN are 2.3 eV for holes and 0.1 for electrons, against a measured 1.2 and 2.8 (Supardan and colleagues, 2019)."], "caution": "Some of these results are doubtful; see the notes after them.", "quench_ps": 13.8, "partly_crystallised": false, "density_g_cm3": 9.237, "optical_permittivity_zz": 4.291, "gap_ev": {"r2scan": 4.624, "hse06": 5.731, "dielectric_dependent_pbe0": 6.332, "dielectric_dependent_pbe0_with_vibrations": 6.278}, "cations": {"Hf": {"anions_around": 6.545, "median_bond_angstrom": 2.107}}, "largest_force_left_ev_angstrom": 0.041, "structure_from_learned_potential": {"lattice_angstrom": [[10.767, 0.0, 0.0], [0.0, 10.767, 0.0], [0.0, 0.0, 10.767]], "sites_fractional": [["O", 0.2298, 0.2889, 0.0186], ["Hf", 0.4966, 0.0688, 0.2949], ["Hf", 0.7446, 0.794, 0.3754], ["Hf", 0.7711, 0.2426, 0.3084], ["O", 0.7513, 0.4045, 0.4016], ["O", 0.0651, 0.6231, 0.4056], ["O", 0.9885, 0.4082, 0.4823], ["Hf", 0.3946, 0.4166, 0.2933], ["Hf", 0.524, 0.8407, 0.6182], ["Hf", 0.365, 0.647, 0.0121], ["O", 0.9948, 0.283, 0.0253], ["O", 0.6727, 0.9115, 0.4975], ["Hf", 0.2569, 0.4259, 0.7992], ["Hf", 0.1681, 0.6785, 0.2515], ["O", 0.9082, 0.8508, 0.4445], ["O", 0.7636, 0.2991, 0.9102], ["O", 0.2355, 0.7912, 0.397], ["O", 0.7761, 0.5879, 0.1918], ["Hf", 0.976, 0.8638, 0.6098], ["O", 0.3343, 0.0825, 0.9527], ["Hf", 0.9674, 0.9853, 0.1424], ["Hf", 0.4257, 0.7583, 0.3507], ["O", 0.1069, 0.4611, 0.9097], ["O", 0.8888, 0.7609, 0.7491], ["O", 0.6873, 0.315, 0.1483], ["O", 0.5842, 0.0198, 0.6899], ["O", 0.864, 0.4668, 0.7198], ["O", 0.5443, 0.5381, 0.2801], ["O", 0.8362, 0.1141, 0.1872], ["Hf", 0.7502, 0.6194, 0.7857], ["O", 0.4506, 0.8314, 0.8011], ["O", 0.1193, 0.741, 0.6618], ["Hf", 0.9119, 0.5166, 0.3497], ["O", 0.6301, 0.1483, 0.4024], ["O", 0.643, 0.5058, 0.9072], ["O", 0.2012, 0.357, 0.2812], ["O", 0.6765, 0.9798, 0.9311], ["Hf", 0.6142, 0.5122, 0.476], ["O", 0.0654, 0.2151, 0.5715], ["O", 0.9754, 0.2492, 0.7811], ["O", 0.5444, 0.6725, 0.0624], ["O", 0.1084, 0.8573, 0.2059], ["Hf", 0.6145, 0.3534, 0.7973], ["O", 0.4741, 0.3917, 0.453], ["O", 0.9551, 0.3436, 0.2599], ["O", 0.9661, 0.8447, 0.9982], ["Hf", 0.0814, 0.251, 0.389], ["O", 0.1216, 0.0458, 0.0549], ["O", 0.1188, 0.9976, 0.7846], ["Hf", 0.8885, 0.6915, 0.0753], ["O", 0.2508, 0.1444, 0.4464], ["O", 0.4348, 0.2348, 0.219], ["Hf", 0.9278, 0.3973, 0.8876], ["O", 0.352, 0.7429, 0.6066], ["O", 0.4288, 0.9317, 0.4297], ["O", 0.6512, 0.7443, 0.7014], ["O", 0.225, 0.4764, 0.6277], ["O", 0.2391, 0.5523, 0.1193], ["O", 0.4298, 0.3471, 0.8398], ["Hf", 0.8416, 0.9062, 0.8646], ["O", 0.324, 0.0124, 0.2292], ["O", 0.1267, 0.96, 0.5449], ["O", 0.0562, 0.0823, 0.3005], ["O", 0.8763, 0.5682, 0.9425], ["O", 0.3328, 0.7623, 0.1762], ["Hf", 0.7321, 0.154, 0.0258], ["Hf", 0.6221, 0.8507, 0.0803], ["Hf", 0.7191, 0.0792, 0.5724], ["Hf", 0.4109, 0.2569, 0.024], ["O", 0.8593, 0.1792, 0.4687], ["Hf", 0.9028, 0.3062, 0.6158], ["O", 0.244, 0.792, 0.9424], ["O", 0.458, 0.9035, 0.0207], ["Hf", 0.2107, 0.6323, 0.5369], ["O", 0.8172, 0.8432, 0.1922], ["Hf", 0.4857, 0.0093, 0.8555], ["O", 0.8974, 0.065, 0.9626], ["Hf", 0.207, 0.1092, 0.6339], ["O", 0.786, 0.627, 0.4425], ["O", 0.5812, 0.8305, 0.2643], ["Hf", 0.2723, 0.9319, 0.0694], ["O", 0.629, 0.4917, 0.6637], ["O", 0.3479, 0.0004, 0.6991], ["O", 0.0143, 0.5795, 0.1762], ["O", 0.2183, 0.2335, 0.7738], ["O", 0.7438, 0.7584, 0.9552], ["O", 0.5617, 0.1842, 0.9287], ["Hf", 0.6288, 0.5022, 0.1087], ["O", 0.5555, 0.6981, 0.4727], ["O", 0.4467, 0.4362, 0.0863], ["O", 0.3131, 0.5849, 0.3663], ["Hf", 0.2602, 0.8368, 0.7567], ["Hf", 0.1109, 0.4015, 0.1153], ["Hf", 0.1985, 0.9755, 0.3679], ["O", 0.8564, 0.9951, 0.6848], ["O", 0.7169, 0.2475, 0.664], ["O", 0.3383, 0.5836, 0.847], ["O", 0.6079, 0.0474, 0.1518], ["Hf", 0.1008, 0.1578, 0.9051]]}, "structure_after_r2scan": {"lattice_angstrom": [[11.012, -0.119, 0.025], [-0.119, 10.647, 0.196], [0.025, 0.196, 10.656]], "sites_fractional": [["O", 0.243, 0.3117, 0.0155], ["Hf", 0.5032, 0.0624, 0.2957], ["Hf", 0.7508, 0.7982, 0.381], ["Hf", 0.778, 0.2441, 0.303], ["O", 0.7597, 0.3993, 0.4106], ["O", 0.068, 0.6244, 0.4037], ["O", 0.9954, 0.4076, 0.479], ["Hf", 0.396, 0.4084, 0.3052], ["Hf", 0.5338, 0.8347, 0.6124], ["Hf", 0.3726, 0.6446, 0.0226], ["O", 0.9986, 0.284, 0.0203], ["O", 0.6735, 0.9181, 0.4915], ["Hf", 0.2568, 0.4225, 0.8089], ["Hf", 0.1715, 0.6799, 0.2493], ["O", 0.9064, 0.8531, 0.461], ["O", 0.7647, 0.3048, 0.9078], ["O", 0.2408, 0.7905, 0.396], ["O", 0.7783, 0.5791, 0.1921], ["Hf", 0.9821, 0.8732, 0.6243], ["O", 0.3478, 0.0895, 0.968], ["Hf", 0.9671, 0.9863, 0.1431], ["Hf", 0.4274, 0.7571, 0.3561], ["O", 0.1044, 0.471, 0.9051], ["O", 0.8986, 0.7615, 0.7602], ["O", 0.6847, 0.3129, 0.1456], ["O", 0.5617, 0.0259, 0.6752], ["O", 0.8651, 0.4749, 0.7127], ["O", 0.5496, 0.523, 0.2841], ["O", 0.8321, 0.1103, 0.1857], ["Hf", 0.7541, 0.6201, 0.7823], ["O", 0.4662, 0.8245, 0.7935], ["O", 0.1298, 0.7373, 0.6633], ["Hf", 0.9149, 0.5194, 0.3474], ["O", 0.6323, 0.1516, 0.3946], ["O", 0.6412, 0.5073, 0.907], ["O", 0.2005, 0.356, 0.2808], ["O", 0.6738, 0.984, 0.9232], ["Hf", 0.6204, 0.5059, 0.473], ["O", 0.0579, 0.2067, 0.5733], ["O", 0.9625, 0.2574, 0.7757], ["O", 0.5489, 0.6728, 0.0695], ["O", 0.1163, 0.8622, 0.2062], ["Hf", 0.6151, 0.3547, 0.7974], ["O", 0.4743, 0.3857, 0.4664], ["O", 0.9531, 0.3428, 0.2588], ["O", 0.9648, 0.849, 0.001], ["Hf", 0.0781, 0.2491, 0.3901], ["O", 0.1217, 0.0453, 0.0445], ["O", 0.0638, 0.0096, 0.7665], ["Hf", 0.8876, 0.6911, 0.0746], ["O", 0.2443, 0.1457, 0.4478], ["O", 0.4361, 0.2343, 0.2239], ["Hf", 0.9303, 0.4053, 0.8832], ["O", 0.3649, 0.7255, 0.5968], ["O", 0.4394, 0.9273, 0.438], ["O", 0.6707, 0.7555, 0.6961], ["O", 0.2251, 0.4722, 0.6345], ["O", 0.2347, 0.5569, 0.1161], ["O", 0.4295, 0.3567, 0.8393], ["Hf", 0.8379, 0.9102, 0.8629], ["O", 0.3303, 0.0066, 0.2338], ["O", 0.1319, 0.9534, 0.5413], ["O", 0.0549, 0.082, 0.2965], ["O", 0.8699, 0.5676, 0.9434], ["O", 0.3396, 0.7596, 0.179], ["Hf", 0.7278, 0.1542, 0.0218], ["Hf", 0.6178, 0.8533, 0.0768], ["Hf", 0.711, 0.0839, 0.571], ["Hf", 0.4138, 0.2609, 0.0255], ["O", 0.8574, 0.1766, 0.468], ["Hf", 0.8967, 0.3096, 0.6092], ["O", 0.2472, 0.7916, 0.9527], ["O", 0.4563, 0.895, 0.0129], ["Hf", 0.2088, 0.6286, 0.5346], ["O", 0.8267, 0.8405, 0.2005], ["Hf", 0.4767, 0.0096, 0.8498], ["O", 0.8918, 0.0679, 0.9629], ["Hf", 0.1972, 0.1029, 0.6366], ["O", 0.7917, 0.6253, 0.4391], ["O", 0.5811, 0.8381, 0.2645], ["Hf", 0.2732, 0.9362, 0.0699], ["O", 0.634, 0.4993, 0.6632], ["O", 0.3142, 0.9831, 0.738], ["O", 0.0155, 0.5846, 0.1748], ["O", 0.2058, 0.229, 0.7795], ["O", 0.7442, 0.762, 0.9603], ["O", 0.5614, 0.1895, 0.9198], ["Hf", 0.6309, 0.5009, 0.1089], ["O", 0.5671, 0.6943, 0.4678], ["O", 0.4452, 0.4477, 0.0871], ["O", 0.3149, 0.5802, 0.3666], ["Hf", 0.2832, 0.7868, 0.7654], ["Hf", 0.1154, 0.402, 0.1103], ["Hf", 0.1952, 0.9759, 0.3647], ["O", 0.8374, 0.9927, 0.6817], ["O", 0.7131, 0.2526, 0.6613], ["O", 0.3292, 0.6007, 0.8456], ["O", 0.6019, 0.0498, 0.1422], ["Hf", 0.0716, 0.1502, 0.8925]]}, "notes_on_the_results": {"known_limit": "Against 12 measured cases on GaN and SiC, ten of this method's conduction edges were within about 0.8 eV, as often high as low. MgO's was about 3 eV too low, and that of an oxide of Al and Ti 1.5 eV too high. So a change in the barrier for electrons between insulators was no better than predicting none. "}, "run_times": ["r²SCAN and HSE06 on the channel's crystal in our DFT code (8 atoms): 8 s on 16 vCPUs (Intel Xeon).", "melt, quench and vibrations of the glass with PET-MAD, 6 runs (99 atoms): 858 to 1,550 s each on 4 vCPUs (AMD EPYC, Intel Xeon).", "r²SCAN relaxation of the glass in our DFT code, 6 runs (99 atoms): 121 to 575 s each on 16 vCPUs (AMD EPYC, Intel Xeon).", "levels of the glass in our DFT code, once with HSE06 and twice with dielectric-dependent PBE0, 6 runs (99 atoms): 457 to 883 s each on 16 vCPUs (AMD EPYC, Intel Xeon).", "melt and quench of the insulator on the channel with PET-MAD, 10 runs (273 atoms): 792 to 1,488 s each on 16 vCPUs (AMD EPYC, Intel Xeon).", "r²SCAN relaxation of the stack in our DFT code, 10 runs (369 atoms): 219 to 499 s each on 16 vCPUs (AMD EPYC)."]}